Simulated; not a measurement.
{"formula": "CaMgPd6", "space_group": "P4/mmm", "property": "electric field gradients and quadrupole couplings", "method": {"name": "r²SCAN", "program": "our DFT code", "known_error": "In our tests on 74 crystals, 83 quadrupole couplings of various elements lay typically 10% from the measured ones, and within 25% four times in five, though small ones can be far off."}, "notes": ["The gradients are for atoms at rest. Vzz is the tensor's principal value of largest size. A coupling is the size of eQVzz/h, for the isotope's tabulated quadrupole moment Q (Stone, IAEA, INDC(NDS)-0833, 2021). A site's number counts its element's sites in the structure's order."], "caution": "Some of these results are doubtful; see the notes after them.", "structure": {"cell": {"a": 4.014, "c": 8.014}, "sites": [["Ca", "1a", 0, 0, 0], ["Mg", "1b", 0, 0, 0.5], ["Pd", "1c", 0.5, 0.5, 0], ["Pd", "1d", 0.5, 0.5, 0.5], ["Pd", "4i", 0, 0.5, 0.2637]], "relaxed_in": "r²SCAN", "starting_structure": "a calculated one from the Alexandria database"}, "values": {"sites": {"Ca": {"Vzz_1e21_V_per_m2": -0.05, "asymmetry": 0.0, "isotope": "43Ca", "quadrupole_coupling_size_MHz": 0.046, "highest_NQR_line_MHz": 0.01}, "Mg": {"Vzz_1e21_V_per_m2": -0.1, "asymmetry": 0.0, "Vzz_axis": "along c", "isotope": "25Mg", "quadrupole_coupling_size_MHz": 0.488, "highest_NQR_line_MHz": 0.146}, "Pd1": {"Vzz_1e21_V_per_m2": -10.2, "asymmetry": 0.0, "isotope": "105Pd", "quadrupole_coupling_size_MHz": 162, "highest_NQR_line_MHz": 48.6}, "Pd2": {"Vzz_1e21_V_per_m2": -3.15, "asymmetry": 0.0, "isotope": "105Pd", "quadrupole_coupling_size_MHz": 50.2, "highest_NQR_line_MHz": 15.1}, "Pd3": {"Vzz_1e21_V_per_m2": -6.13, "asymmetry": 0.05, "isotope": "105Pd", "quadrupole_coupling_size_MHz": 97.9, "highest_NQR_line_MHz": 29.3}}}, "ground_state": {"method": "r²SCAN", "program": "our DFT code", "energy_above_hull_meV_per_atom": 34, "magnetic_order": "none"}, "notes_on_the_results": {"notes": ["The gradient at Pd1, Pd2 and Pd3 is what is left of large parts that cancel. In our repeats of gradients over 0.3 × 10²¹ V/m² that passed our other checks, our DFT code's and VASP's sizes differed by over a quarter at 3 of 36 sites of Pd and 12 of 55 of Pt.", "At Ca, Pd1, Pd2 and Pd3, a coarser mesh of k-points may change the gradient by up to a quarter, or by 0.04 × 10²¹ V/m² where it is small."]}, "run_times": {"this_property": ["Our DFT code, r²SCAN single point with electric field gradients (8 atoms, 3,072 k-points): 16 s on 16 vCPUs (AMD EPYC).", "Our DFT code, r²SCAN single point with electric field gradients (8 atoms, 1,440 k-points): 29 s on 4 vCPUs (AMD EPYC).", "Together these used 6.2 vCPU-minutes."]}}